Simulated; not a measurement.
{"formula": "Ca8PtIn2", "space_group": "C2/m", "property": "optical response and colour of a metal", "method": {"name": "r²SCAN", "program": "dft", "known_error": "In our tests on 21 metals, its reflectance near 633 nm missed the measured one by 4 percentage points in the median, but by 19 to 28 in copper, TiN and AuAl₂, and in an earlier test by 38 in VN."}, "notes": ["The spectrum is that of independent particles, without local fields or spin–orbit coupling. The free electrons' damping isn't calculated, but taken as 0.1 eV. The transitions between bands are smeared by 0.1 eV, and their lifetimes, which would smooth peaks and dips, are left out.", "A reflectance is a flat surface's at normal incidence, and the colour is that of its mirror reflection in daylight. They and ε are means over polarisations. The film is free-standing and has that mean ε, and the sunlight is AM1.5G. The sphere is far smaller than the wavelength, and a value for a range is a mean over photon energy.", "The lowest plasmon is taken as the first energy at which ε₁ rises through zero with an ε₂ under 2, or under 5 if that zero is sharp. The strongest peak of energy loss can lie far higher. Over 8 eV ε₁ often grazes zero, so the plasmon can be many eV wide, and another zero could have counted. Its energy hasn't been tested against measurement."], "structure": {"cell": {"a": 18.707, "b": 5.42, "c": 7.22, "beta": 108.54}, "sites": [["Ca", "4i", 0.0948, 0, 0.4201], ["Ca", "4i", 0.1496, 0, 0.9506], ["Ca", "4i", 0.2915, 0, 0.7104], ["Ca", "4i", 0.4787, 0, 0.2076], ["Pt", "2a", 0, 0, 0], ["In", "4i", 0.3195, 0, 0.2927]], "relaxed_in": "r²SCAN", "starting_structure": "a calculated one from the Alexandria database"}, "values": {"unscreened_plasma_energy_of_free_electrons_eV": 2.08, "least_unscreened_plasma_energy_over_polarisations_eV": 1.88, "polarisation_of_plasmon_and_onset": "in the direction in which the crystal conducts best", "lowest_plasmon_eV": 10.42, "interband_onset_eV": null, "reflectance_percent": {"450 nm": 50, "550 nm": 54, "633 nm": 58, "650 nm": 58}, "permittivity_at_633_nm": {"ε1": -5.9, "ε2": 12}, "interband_ε2": {"0.5 eV": 39, "0.75 eV": 33, "1 eV": 31, "1.25 eV": 26, "1.5 eV": 21, "2 eV": 12, "3 eV": 6.0, "5 eV": 3.8}, "plasmonic_quality_−ε1/ε2_at_633_nm": 0.48, "colour_CIELAB": {"L*": 79, "a*": -1, "b*": 5, "C*": 5}, "sunlight_absorbed_by_an_opaque_piece_percent": 43, "daylight_through_a_10_nm_film_percent": 38, "width_of_hyperbolic_range_eV": 0.0, "absorption_of_a_small_sphere_in_water_um2_per_um3": {"400 to 700 nm": 32, "700 to 1350 nm": 6.4}, "mean_interband_ε2_from_800_to_2500_nm": 30}, "ground_state": {"method": "r²SCAN", "program": "dft", "energy_above_hull_meV_per_atom": 47, "magnetic_order": "none"}, "notes_on_the_results": {"notes": ["The free electrons' plasma energy is 2.08 eV (2.2 at 34° from a, 2.2 along b and 1.9 at 52° from c). The plasmon is given for light polarised in the direction in which the crystal conducts best. That polarisation's ε₁ first rises through zero at 0.43 eV, but with an ε₂ of 56 that is too damped to count as a plasmon. The lowest zero that is sharp, or has little loss, is the plasmon at 10.42 eV.", "Up to 8 eV, the mean ε₂ of the transitions between bands has a local peak of 4.8 at 5.6 eV. For light polarised in the direction in which the crystal conducts best, the ε₂ of the transitions between bands is already over 1 at 0.3 eV, the lowest energy that is looked at, so no onset is given. A clear window, in which it stays under 1 just above the plasmon, is looked for only where the plasmon lies under 5 eV.", "At 633 nm, depending on the polarisation, the reflectance runs from 54 to 63%, a contrast of 8 points by the unrounded values.", "The absorption of a small sphere of it in water has no strong, clear peak between 0.5 and 5 eV, but rises to 71 μm² per μm³ by 5 eV. The sphere's plasmon needs ε₁ near −3.5 and a small ε₂.", "From 0.37 eV to 0.87 eV, ε₁ is negative for one polarisation and positive for another, and that is the widest of several such stretches. But to count as hyperbolic it has to be larger in size than ε₂ in both, and no such range is 0.05 eV wide. Within that stretch it comes nearest at 0.47 eV, where ε is −12 + 42i along b and 12 + 41i at 9° from a."]}, "run_times": {"this_property": ["r²SCAN single point with independent-particle optics (11 atoms, 200 k-points, 100-point k-mesh for the optics, 201 bands, k·p interpolation between the k-points): 48 s on 16 vCPUs (AMD EPYC)."]}}